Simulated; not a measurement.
{"formula": "Mg14NiCu", "space_group": "Amm2", "property": "Bader charges", "method": {"name": "r²SCAN, with Bader's analysis of the density", "program": "our DFT code", "known_error": "In our tests on over 100 crystals, our DFT code's and VASP's mean charges of an element differed by 0.01 e in the median, and by about 0.3 e at most, in perchlorates, where our DFT code's match a calculation with all the electrons."}, "notes": ["A Bader charge is not an oxidation state: in a salt it's usually smaller, and in an alloy it also counts how the atoms share the space.", "Our own script averages the atoms' charges, and gives any maximum of the density on a bond between two like atoms of a non-metal or metalloid to those atoms.", "Electrons between the atoms, as in an electride, count as an atom's unless the density has a maximum there."], "caution": "Some of these results are doubtful; see the notes after them.", "structure": {"cell": {"a": 9.746, "b": 6.367, "c": 10.564}, "sites": [["Mg", "2a", 0, 0, 0], ["Mg", "2a", 0, 0, 0.5], ["Mg", "4c", 0.2498, 0, 0.1752], ["Mg", "4c", 0.2525, 0, 0.6742], ["Mg", "4d", 0, 0.2492, 0.7556], ["Mg", "4e", 0.5, 0.248, 0.7221], ["Mg", "8f", 0.2898, 0.2462, 0.4329], ["Ni", "2b", 0.5, 0, 0.5153], ["Cu", "2b", 0.5, 0, 0.0102]], "relaxed_in": "r²SCAN", "starting_structure": "a calculated one from the Alexandria database"}, "values": {"mean_charges_e": {"Mg": null, "Ni": -3.71, "Cu": -3.07}, "mean_basin_volumes_Å3": {"Mg": 13.7, "Ni": 46.4, "Cu": 42.2}, "electrons_outside_the_atoms_per_formula_unit": null}, "ground_state": {"method": "r²SCAN", "program": "our DFT code", "energy_above_hull_meV_per_atom": 76, "magnetic_order": "none"}, "notes_on_the_results": {"notes": ["The density has maxima away from the nuclei, whose 4.94 electrons per formula unit belong to no atom.", "Some are so faint that a small change of the density could remove them. Mg has +0.84 e with them and about +0.71 without, so its charge is not settled.", "The basins leave out 15% of the cell, where the density is under 0.001 electrons per bohr³ or belongs to no atom.", "The remaining notes are on the crystal's structure and ground state.", "Learned potentials relaxed some other structures of this formula and put them higher, and DFT didn't calculate them, so one may still be lower."]}, "run_times": {"this_property": ["Our DFT code, r²SCAN single point with Bader charges (16 atoms, 847 k-points): 2.0 min on 16 vCPUs (Intel Xeon)."]}}